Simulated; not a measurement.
{"formula": "InAl3As4", "space_group": "P-43m", "property": "point defect", "of": {"defect": "O on As's site"}, "method": {"name": "HSE06 supercell at one k-point, with the atoms relaxed from where r²SCAN left them after a search in PBEsol, and corrected for its size, with r²SCAN's changes of energy in a larger supercell of 96 atoms", "program": "VASP 6.6.1, with our DFT code for the band gap and the permittivities, and pydefect 0.10.1 for the correction", "known_error": "Twenty donors' levels were 0.13 eV from measured ones on average, but the eight deeper than 0.1 eV were 0.3 off and the worst 1.2; those tests had no larger supercell and no relaxation in the hybrid."}, "notes": ["Charges from +1 to −1 were calculated, in a supercell of 48 atoms whose images lie 10.0 Å apart. There, at one mean-value k-point, away from Γ, VASP relaxed eleven defect structures with PBEsol, and then, with r²SCAN, the best at each charge that the defect held. A relaxation stops, often at its first step in the second functional, once it is predicted to gain under 4 meV more in the first or 8 meV in the second, and that gain is counted. One that runs out of steps may have up to 50 meV left. The size correction (after Kumagai and Oba) uses a static permittivity of 11.2.", "Only the nearest neighbours are listed, so longer bonds may be left out.", "The remaining notes are on the crystal's structure and ground state.", "The gap in r²SCAN is typically 20 to 30% too narrow, by our tests."], "values": {"host_band_gap_eV": 2.18, "stable_charges": [1, -1], "transition_levels": [{"charges": "+1/-1", "above_valence_band_eV": 1.12, "below_conduction_band_eV": 1.06}]}, "structure": {"cell": {"a": 5.78}, "sites": [["In", "1a", 0, 0, 0], ["Al", "3c", 0, 0.5, 0.5], ["As", "4e", 0.2606, 0.2606, 0.2606]], "relaxed_in": "r²SCAN", "starting_structure": "an ordered model of a disordered alloy, made by putting other elements into a structure from the Materials Project or the Crystallography Open Database and relaxing it with the learned potential PET-OMat"}, "ground_state": {"method": "r²SCAN", "program": "our DFT code", "energy_above_hull_meV_per_atom": 11, "magnetic_order": "none"}, "notes_on_the_results": {"notes": ["VASP then relaxed the perfect cell and four of the defect's structures in HSE06, on the same lattice. The perfect cell's atoms hardly moved. The valence-band top is the perfect cell's highest level, moved by r²SCAN's step from its k-point to the true top, and the gap of 2.2 eV is HSE06's by our DFT code.", "With r²SCAN, VASP also relaxed the states that are stable or nearly so in a larger supercell, of 96 atoms whose images lie 14.2 Å apart, and corrected them likewise. That changed their energies by +0.04 eV at +1, +0.02 eV at 0 and +0.01 eV at −1. HSE06 wasn't run in that cell, and its energies at those charges are given the same changes.", "As the Fermi level rises through the gap, the defect's charge goes from +1 to −1. (+1/−1) lies 1.12 eV above the valence-band top and 1.06 eV below the conduction-band bottom. It takes more than one electron at once (negative U), and there the charge 0 lies 0.21 eV higher.", "Counting from the valence-band top, the study from r²SCAN's energies, in the same gap, has (+1/−1) at 1.04 eV.", "At a charge of +1, it has 2 Al at 1.83 Å and 1 In at 2.48 Å, where As had 3 Al at 2.47 Å and 1 In at 2.61 Å (of which 1 Al is now 3.69 Å away), and lies 0.6 Å off the site. At a charge of −1, it has 2 Al at 1.76 Å and 1 In at 2.67 Å, where As had 3 Al at 2.47 Å and 1 In at 2.61 Å (of which 1 Al is now 3.34 Å away), and lies 1.1 Å off the site, and one In atom has moved 0.9 Å towards the defect's site.", "The defect's own relaxation in HSE06 gained 0.01 eV at +1, 0.01 eV at 0 and 0.01 eV at −1.", "The following capture's numbers are only for information, and aren't settled, since one of its two states isn't counted as stable. At a charge of 0 the defect can capture an electron from the conduction-band bottom, which frees 1.27 eV. The atoms then move, by 5.7 amu^½ Å in mass-weighted distance, and give 0.73 eV to phonons, so the emission peaks at 0.54 eV. Of that relaxation, 0.04 eV is the correction for the cell's size, mostly for the ions' polarisation beyond it. The motion and its forces are only those within the cell. By the forces that set off that motion, the phonons' mean energy is 24 meV, and so the Huang–Rhys factor is 31. That makes the band 0.31 eV wide at half its height in the cold, and 0.47 eV at 300 K. The two states' parabolas cross 0.10 eV up, which is the classical barrier to capture without light. Any error in HSE06's gap passes into these energies. This capture is at the level (0/−1), 0.91 eV above the valence-band top and 1.27 eV below the conduction-band bottom. That isn't among the levels above, since the state at a charge of 0 misses being stable by 0.21 eV where it comes nearest. In that state, with one unpaired electron and 56% of the atoms' spin on one In, one Al and one O, it has 2 Al at 1.79 Å and 1 In at 2.56 Å, where As had 3 Al at 2.47 Å and 1 In at 2.61 Å (of which 1 Al is now 3.36 Å away), and lies 0.8 Å off the site."]}, "run_times": {"this_property": ["Our DFT code, r²SCAN single point (8 atoms, 54 k-points): 5 s on 4 vCPUs (AMD EPYC).", "Our DFT code, HSE06 single point (8 atoms, 54 k-points): 14 s on 16 vCPUs (AMD EPYC).", "Our DFT code, r²SCAN single point with band energies (8 atoms, 5×5×5 k-mesh, bands at 4 k-points): 5 s on 4 vCPUs (AMD EPYC).", "Our DFT code, r²SCAN DFPT Γ-point phonons, permittivity and Born charges with their ground state (8 atoms, 5×5×5 k-mesh, further k-points of its own for the field's response): 29 s on 16 vCPUs (AMD EPYC).", "pydefect, finite-size charge corrections, 20 runs: 2 to 3 s each on 4 vCPUs (AMD EPYC), summing to 49 s.", "Its runs, timed or not, include those on the perfect crystal, and the semilocal search for the defect's structures."]}}